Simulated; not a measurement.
{"formula": "Li3Ni4Ge4", "space_group": "I-43m", "property": "orbital make-up of the electronic states", "method": {"name": "r²SCAN, with Löwdin's projections of the states", "program": "our DFT code", "known_error": "In our tests on 61 crystals, our DFT code and VASP agreed within 0.05 eV on a centre and 1 point on a share nine times in ten, but another choice of orbitals often changes a share by 10 to 60% of itself, and typically moves a centre by 0.1 eV, or by 0.3 for an early metal's d and 0.7 for a metal's p."}, "notes": ["Our DFT code projects the states on free atoms' orbitals, made orthogonal by Löwdin's method, and our own script averages over energy, so counts and shares are approximate.", "A shell's centre is the mean energy of the middle 80% of its filled states, over all its element's atoms, and its marks are the means around their 10% and 90% points. Its count includes its share of the bonds, so a formally empty shell has one too.", "Energies are from the Fermi level, and states are counted down to −12 eV, or −17 for Ge 4s and Ge 4p. A shell may have gaps between its marks, so its centre is a mean and needn't be a level. Weight in a distant band can pull a mark far out, and the centre too.", "Densities of states are of both spins, and are converged to about 5%, except beside narrow peaks and in dips. Those at the Fermi level are averaged over about 0.1 eV, so beside a steep edge they take in its tail.", "The rest of the states lies in shells that aren't named, such as most elements' outer s, or in no orbital, as between the atoms. Most metals' empty p shells aren't projected on, so their neighbours' counts and shares take in part of that weight."], "structure": {"cell": {"a": 7.032}, "sites": [["Li", "6b", 0, 0.5, 0.5], ["Ni", "8c", 0.1275, 0.1275, 0.1275], ["Ge", "8c", 0.3081, 0.3081, 0.3081]], "relaxed_in": "r²SCAN", "starting_structure": "a calculated one from the Alexandria database"}, "values": {"filled_shells": {"Ni 3d": {"electrons_per_atom": 8.9, "centre_eV": -2.48, "lower_mark_eV": -4.0, "upper_mark_eV": -1.3}, "Ge 4s": {"electrons_per_atom": 1.6, "centre_eV": -8.99, "lower_mark_eV": -10.5, "upper_mark_eV": -4.5}, "Ge 4p": {"electrons_per_atom": 3.1, "centre_eV": -3.27, "lower_mark_eV": -5.3, "upper_mark_eV": -0.9}}, "states_at_the_fermi_level_per_eV_per_atom": 0.36, "mean_states_per_eV_per_atom_in_ranges_from_the_fermi_level": {"−1.5 to 0 eV": 0.45, "−0.3 to 0 eV": 0.33, "0 to 0.3 eV": 0.45, "0 to 1.5 eV": 0.35}, "shares_at_the_fermi_level_percent": {"Ge 4p": 45, "Ni 3d": 40, "Ge 4s": 4, "the rest": 12}, "states_at_the_fermi_level_per_eV_per_atom_of_its_element": {"Ni 3d": 0.4, "Ge 4s": 0.035, "Ge 4p": 0.44}}, "ground_state": {"method": "r²SCAN", "program": "our DFT code", "energy_above_hull_meV_per_atom": 33, "magnetic_order": "none"}, "notes_on_the_results": {"notes": ["Within 1.5 eV of the Fermi level the density of states, per eV and atom and averaged over about 0.1 eV, is highest (1.04) at −1.45 eV. Within 1.5 eV of the Fermi level it is lowest (0.26) at +0.65 eV."]}, "run_times": {"this_property": ["Our DFT code, r²SCAN single point with density of states (11 atoms, 7×7×7 k-mesh, 13×13×13 k-mesh for the density of states): 75 s on 4 vCPUs (Intel Xeon)."]}}